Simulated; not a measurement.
{"formula": "Ti6Fe5Co", "space_group": "Cmmm", "property": "magnetic ground state among collinear orders", "method": {"name": "r²SCAN", "program": "dft", "known_error": "On metals of V to Ni other than oxides and halides in our tests, it told rightly whether a magnet has a net moment or is an antiferromagnet in 82 of 96, made strong magnets' net moments 14% too large on average, and gave moments to 13 of 22 that have no magnetic order. Its competing phases and elements may have used any of our builds. Put on one zero, their energies agreed within 0.13 meV per atom in nine of ten, but about one magnetic run in fifty ended in another state."}, "notes": ["The moments are spins alone, and a site's is that within a sphere whose radius is about 0.4 of its atom's shortest bond.", "A label such as Ti1 counts that element's sites, in the structure's order.", "The polarisation is averaged over about 0.1 eV.", "Moments that are too large can reverse the polarisation's sign, as they do in iron.", "r²SCAN puts the magnetic metals Cr, Fe and Co too low in energy beside many of their compounds, so one that has been made can seem unstable, most of all where that element is among its competing phases.", "In our tests r²SCAN made most magnetic metals' net moments too large, a few by over half. A weak moment can be several times too large, and even a large one may not be real."], "caution": "Some of these results are doubtful; see the notes after them.", "structure": {"cell": {"a": 4.181, "b": 12.543, "c": 5.897}, "sites": [["Ti", "4k", 0, 0, 0.2486], ["Ti", "8n", 0, 0.3326, 0.2499], ["Fe", "2b", 0.5, 0, 0], ["Fe", "4i", 0, 0.1667, 0], ["Fe", "4j", 0, 0.1663, 0.5], ["Co", "2c", 0.5, 0, 0.5]], "relaxed_in": "r²SCAN", "starting_structure": "a calculated one from the Alexandria database"}, "values": {"magnetic_order": "ferrimagnetic", "kind_of_order_is_decided_in_this_method": true, "net_moment_μB_per_formula_unit": 1.06, "magnetisation_T": 0.08, "site_moments_μB": {"Ti1": -0.37, "Ti2": -0.38, "Fe1": 0.75, "Fe2": 0.41, "Fe3": 0.96, "Co": 1.22}, "spin_polarisation_at_fermi_level_percent": 53, "list_of_orders": [{"order": "parallel spins on Fe1, Fe3 and Co", "energy_meV_per_magnetic_atom": 0}, {"order": "spins opposed in none of the Co–Fe3 pairs at 2.95 Å, none of the Fe3–Fe3 pairs at 2.96 Å and all of the Co–Co pairs at 5.90 Å (0.9 μB on only 2/3 of the Fe)", "energy_meV_per_magnetic_atom": 10.7}, {"order": "spins opposed in half of the Co–Fe3 pairs at 2.95 Å, half of the Fe3–Fe3 pairs at 2.96 Å and none of the Co–Co pairs at 5.90 Å (0.5 μB on Fe)", "energy_meV_per_magnetic_atom": 19.7}]}, "ground_state": {"method": "r²SCAN", "program": "dft", "energy_above_hull_meV_per_atom": 9}, "notes_on_the_results": {"notes": ["By their coarse meshes of k-points, the list's energies can be several meV off.", "The sites' moments are largely cancelled by an opposed spin that is spread over the other atoms and between them.", "This is the lowest state found from 43 collinear starts. The list's distances and energies, per magnetic atom, are from rougher runs with fewer k-points, on the structure relaxed from parallel spins. With the two compared states relaxed and with the full k-points, the best other state whose large spins aren't parallel lies 9.5 meV per magnetic atom higher. The list leaves out further states, from +28 up. The atoms that count as magnetic here are 3/5 of the Fe and all of the Co."]}}